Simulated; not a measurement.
{"formula": "NOBr", "space_group": "P2_1/c", "property": "band gap", "method": {"name": "HSE06, without phonons or spin–orbit coupling, but for the values that name the coupling", "program": "dft", "known_error": ""}, "notes": ["HSE06's band edges were sought on its k-mesh, at points where the ground state's bands lie at or near their edges, and where its own levels pointed to a narrower gap. So a place that symmetry doesn't fix is usually taken from those bands, and is only rough.", "Coordinates of k are in the reciprocal axes of the conventional cell."], "caution": "The crystal's structure or ground state is in some doubt; see the notes after the results.", "values": {"band_gap_eV": 2.34, "gap_type": "indirect", "valence_top_at": "near k = (0, 0.25, 0)", "conduction_bottom_at": "near k = (0.5, 0.38, 0)", "least_direct_gap_eV": 2.42, "least_direct_gap_at": "near k = (0.25, 0, 0)", "band_gap_with_spin_orbit_eV": 2.3}, "structure": {"cell": {"a": 6.174, "b": 4.419, "c": 9.595, "beta": 113.43}, "sites": [["N", "4e", 0.1979, 0.083, 0.4247], ["Br", "4e", 0.2156, 0.7568, 0.6756], ["O", "4e", 0.3246, 0.2245, 0.9556]], "relaxed_in": "r²SCAN+rVV10", "starting_structure": "a calculated one from the Materials Project"}, "ground_state": {"method": "r²SCAN+rVV10", "program": "dft", "energy_above_hull_meV_per_atom": 177, "band_gap_eV": 1.58, "magnetic_order": "none"}, "notes_on_the_results": {"notes": ["The gap with spin–orbit coupling is HSE06's, less the 0.04 eV that the coupling takes from the gap in r²SCAN on this structure.", "The remaining notes are on the crystal's structure and ground state.", "The crystal's relaxation moved far from the starting structure."]}, "run_times": {"this_property": ["HSE06 single point with band energies (12 atoms, 36 k-points, bands at 9 k-points): 20 s on 16 vCPUs (Intel Xeon).", "r²SCAN single point, 2 runs (12 atoms): 6 s (36 k-points) and 14 s (168 k-points) on 4 vCPUs (Intel Xeon).", "r²SCAN single point with band energies (12 atoms, 36 k-points, bands at 110 k-points): 5 s on 16 vCPUs (Intel Xeon).", "r²SCAN single point with band energies, 2 runs (12 atoms, 36 k-points): 7 s (bands at 10 k-points) and 12 s (bands at 63 k-points) on 4 vCPUs (Intel Xeon).", "r²SCAN+SOC single point with band energies (12 atoms, 36 k-points, with a search for the band edges over many further k-points): 9 s on 16 vCPUs (Intel Xeon).", "Together these used 12 vCPU-minutes.", "Of these, the runs added for a study of the band edges with spin–orbit coupling (methods run: r²SCAN, r²SCAN+SOC) used 6.3 vCPU-minutes.", "A calculation may also rest on runs that weren't added for it."]}}